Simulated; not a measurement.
{"formula": "Ti2Mn2Rh2GaAl", "space_group": "P-4m2", "property": "band gap and magnetic moments under pressure", "method": {"name": "r²SCAN, from cells of slightly less and more volume with the shape and atoms relaxed, at 0 K", "program": "dft", "known_error": "In our tests of r²SCAN on nine mostly stiff crystals without moments, the gap's dE/d ln V was on average 1.0 eV from the measured one and its dE/dP 7 meV per GPa, though a soft crystal's error per GPa can be many times that, and those tests say nothing of a magnet's slopes."}, "notes": ["The remaining notes are on the crystal's structure and ground state.", "r²SCAN can choose the wrong magnetic order, or give one to a crystal that really has none."], "caution": "Some of these results are doubtful; see the notes after them.", "structure": {"cell": {"a": 4.416, "c": 5.873}, "sites": [["Ti", "1a", 0, 0, 0], ["Ti", "1c", 0.5, 0.5, 0.5], ["Mn", "2g", 0, 0.5, 0.2477], ["Rh", "2g", 0, 0.5, 0.7469], ["Ga", "1b", 0.5, 0.5, 0], ["Al", "1d", 0, 0, 0.5]], "relaxed_in": "r²SCAN", "starting_structure": "a calculated one from the Open Quantum Materials Database"}, "values": {"gap_slope_with_pressure_meV_per_GPa": -8.6, "gap_slope_with_log_volume_eV": 1.29, "least_direct_gap_slope_with_log_volume_eV": 0.91, "log_moment_slope_with_log_volume": 0.87, "hydrostatic_bulk_modulus_GPa": 150}, "ground_state": {"method": "r²SCAN", "program": "dft", "energy_above_hull_meV_per_atom": 54, "band_gap_eV": 0.12, "magnetic_order": "antiferromagnetic"}, "notes_on_the_results": {"notes": ["With 1% less and more volume (steps of 0.01 in ln V), and the shape and atoms relaxed, in the same magnetic order, the pressure changes by +1.53 and −1.47 GPa, which is a bulk modulus of 150 GPa. Each 1% of volume changes a by 0.35% and c by 0.30%.", "The r²SCAN gap changes by −14 meV when squeezed and by +12 meV when stretched, so dE/d ln V is 1.29 eV and dE/dP is −8.6 meV per GPa.", "The least direct gap changes by −9 meV when squeezed and by +9 meV when stretched, so its dE/d ln V is 0.91 eV and its dE/dP is −6.1 meV per GPa.", "The integral of the spin density's size, which is 1.03 μB per atom, changes by −0.89% when squeezed and by +0.85% when stretched, so d ln m/d ln V is 0.87.", "A slope of under 1 eV in the volume is within the method's error, so even its sign is unsure.", "The remaining notes are on the crystal's structure and ground state.", "In its magnetic order, a distortion strains the crystal by up to 0.7%, which is averaged out in the structure that is given.", "Calculated moments can open a gap as narrow as this crystal's in one that is really a metal, as r²SCAN's do in TaSe₂, though a real gap may also be wider."]}, "run_times": {"this_property": ["r²SCAN relaxation in a fixed cell, 8 runs (16 atoms, 180 k-points, spin-polarised): from 42 s (1 step) to 69 s (3 steps) on 16 vCPUs (Intel Xeon), summing to 7.0 min.", "r²SCAN single point with band energies, 3 runs (16 atoms, 180 k-points, bands at 106 k-points, spin-polarised): 27 to 85 s each on 16 vCPUs, summing to 3.2 min.", "Together these used 2.7 vCPU-hours."]}}